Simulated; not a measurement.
{"fragment": "WI2", "formula": "WI2", "face": "W(110)", "about": "Part of a network of reactions for the thermal atomic layer deposition of W on itself. The slab was cut from the crystal at rev-vdW-DF2's lattice (a = 3.172 Å), and is 6.7 Å thick, with its lowest 50% of atoms held. In rev-vdW-DF2's tests of this slab with Cl, CO and an adatom, a finer k-mesh than the energies' moved an energy of adsorption by up to 0.04 eV (2.1%), a wider cell (where the site was the same) by 0.010 eV (0.5%), and more held layers by 0.02 eV (0.8%), where the percentages are of those energies' mean size.", "method": "Plane-wave PAW DFT. rev-vdW-DF2 made the structures and vibrations, from starts that learned potentials proposed, and r²SCAN+rVV10, optB88-vdW and RPBE are single points on those structures. optB88-vdW is close kin to rev-vdW-DF2, so their agreement shows little, and RPBE has no dispersion, so it binds large fragments too weakly. A star marks what is adsorbed. Each fragment is alone in its cell on a clean face, where a film that grows is crowded and rough. Energies are electronic, with no zero-point energy unless they say so. The slab is W64, with its lowest 32 atoms held, in a cell of 1.14 nm² by 22.5 Å, with a dipole correction. Its k-mesh is 3×3 for structures and 3×3 for energies, which are extrapolated from a Gaussian smearing of 0.2 eV. Each energy had a search for lower electronic states. rev-vdW-DF2's also tested for a magnet, and the other methods have spin only where it found one. Free molecules and solids were relaxed in rev-vdW-DF2 too, in cells and meshes of their own, and each method has one cutoff for them and the slab. Atoms count as bonded within 1.22 times the sum of their covalent radii plus 0.1 Å, and hollows of different stacking aren't told apart. Wavenumbers are with the slab held still, so by the reduced mass the stretch of a bond to one of its atoms is too low, by up to about half where that atom is much the lighter.", "search": "The learned potential PET-MAD relaxed 112 starts, which were made by docking it at random sites. It then tried 64 changes to the lowest. Another learned potential relaxed 144 more starts. DFT relaxed 6 of the proposed structures.", "known_errors": ["Against 9 binding energies of H, O and small molecules on Ru, Rh and Ir, derived from measurements, the mean absolute error was 0.33 eV (29% of the mean size) in rev-vdW-DF2, 0.49 (43%) in r²SCAN+rVV10, 0.33 (29%) in optB88-vdW and 0.29 (25%) in RPBE. In rev-vdW-DF2, all of them were too strong. RPBE's error is mostly that of NH₃ and two alkanes, which it binds too weakly or not at all. In rev-vdW-DF2, 7 differences between them of over 0.2 eV (0.61 on average) were 25% off, and 100% had the right sign. So rev-vdW-DF2 missed our pass mark (0.2 eV and 25%, with differences under 50% off and 85% right in sign). Trends between faces are barely tested. No measured case had a halogen, a precursor or a large ligand, or was on Mo or a compound.", "In all 26 whole reactions that were checked against tabulated enthalpies (of metal halides, carbonyls and RuO₄), all four methods put the way from the gaseous precursor to the film too far uphill, by a mean 1.6 to 1.9 eV a molecule (47% to 57% of the mean size). Their spread doesn't show this error, and how it's shared among the steps is unknown.", "A random 75 early fragments were searched again, about three times as hard and from another seed. In rev-vdW-DF2 that found a state over 0.1 eV lower (3% of a mean formation energy) in 6 of them, by at most 0.8 eV. The larger ones among them had had about 50 to 65 starts on PET-MAD, where later ones have 112."], "first_starts_that_became_something_else_on_PET-MAD": {"WI* + I*": 38, "W* + 2 I*": 23}, "formation_energy_eV": {"reaction": "W(solid) + 2 HI(g) → WI2* + H2(g)", "rev-vdW-DF2": -3.44, "r²SCAN+rVV10": -3.81, "optB88-vdW": -3.46, "RPBE": -2.37, "range": "1.44 eV, 44% of their mean size (0.37 eV without RPBE)", "signs": "agree"}, "in_rev-vdW-DF2": {"bonded": "W to 4 W; I to 3 W (×2)", "bonds_to_the_slab_Å": {"W1–W(s)": [2.43, 2.46, 2.76, 2.8], "I2–W(s)": [2.83, 2.92, 2.96], "I3–W(s)": [2.82, 2.91, 2.95]}, "bader_charge_e": -0.88, "bader_charges_e": {"W1": -0.12, "I2": -0.38, "I3": -0.38}, "work_function_eV": {"clean": 5.02, "with_it": 4.21}, "d_band_centre_of_the_bonded_atoms_when_clean_eV": 0.0, "largest_move_of_a_slab_atom_Å": 0.15, "wavenumbers_cm-1": "29 59 59 65 67 111 114 122 186", "poses_and_their_eV_above_it_on_the_structures_mesh": [["W to 4 W; I to 3 W (×2)", 0.0], ["W to 4 W; I to 1 W (×2)", 0.16], ["W to 4 W; I to 3 W (×2)", 0.24]], "structure_Å": "W1 0.00 0.00 1.82; I2 -3.40 0.33 2.42; I3 1.51 -3.14 2.41; W(s) -0.91 -1.34 -0.03; W(s) -1.77 1.29 0.15; W(s) 1.85 -1.27 0.15; W(s) 0.96 1.30 0.00; W(s) -3.65 -1.34 0.04; W(s) -4.60 1.32 0.05; W(s) 0.00 -3.92 0.04; W(s) 2.83 -3.93 0.04"}, "doubts": ["Some of these results are doubtful; see the notes after them."], "notes_on_the_results": {"doubts": ["It is 0.16 eV higher in rev-vdW-DF2 in the lowest pose found with no bond past the usual limit.", "In DFT 1 of its 6 starts didn't stay whole, and the lowest of those became WI* + I*, so this minimum may be a high and short-lived one, whose energy is no guide to how strongly the face binds it."]}, "run_times": ["a search for a fragment's poses with the learned potential PET-MAD (67 atoms): 274 s on 16 vCPUs (AMD EPYC).", "relaxations with a learned potential, and not DFT (67 atoms): 12 s on one shared H100.", "rev-vdW-DF2 relaxation of a slab, 7 runs (64 to 67 atoms): 78 to 931 s each on 16 vCPUs (AMD EPYC, Intel Xeon).", "rev-vdW-DF2 single point on a slab, with a search for lower electronic states, 3 runs (64 to 67 atoms): 35 to 1,291 s each on 16 vCPUs (AMD EPYC, Intel Xeon).", "r²SCAN+rVV10 single point on a slab, with a search for lower electronic states, 2 runs (64 to 67 atoms): 196 to 280 s each on 16 vCPUs (Intel Xeon).", "optB88-vdW single point on a slab, with a search for lower electronic states, 2 runs (64 to 67 atoms): 48 to 75 s each on 16 vCPUs (AMD EPYC, Intel Xeon).", "RPBE single point on a slab, with a search for lower electronic states, 2 runs (64 to 67 atoms): 36 to 49 s each on 16 vCPUs (AMD EPYC).", "rev-vdW-DF2 force constants of an adsorbate by finite differences in the DFT code (67 atoms): 387 s on 16 vCPUs (AMD EPYC)."]}